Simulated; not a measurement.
{"formula": "Mg5Rh3", "space_group": "I4/mmm", "property": "Bader charges", "method": {"name": "r²SCAN, with Bader's analysis of the density", "program": "our DFT code", "known_error": "In our tests on over 100 crystals, our DFT code's and VASP's mean charges of an element differed by 0.01 e in the median, and by about 0.3 e at most, in perchlorates, where our DFT code's match a calculation with all the electrons."}, "notes": ["Sites are numbered by element in the order of the structure's list, and are given only where an element's atoms differ by 0.05 e or more.", "A Bader charge is not an oxidation state: in a salt it's usually smaller, and in an alloy it also counts how the atoms share the space.", "Our own script averages the atoms' charges, and gives any maximum of the density on a bond between two like atoms of a non-metal or metalloid to those atoms.", "Electrons between the atoms, as in an electride, count as an atom's unless the density has a maximum there."], "structure": {"cell": {"a": 4.462, "c": 12.778}, "sites": [["Mg", "2a", 0, 0, 0], ["Mg", "8g", 0, 0.5, 0.1362], ["Rh", "2b", 0, 0, 0.5], ["Rh", "4e", 0, 0, 0.2483]], "relaxed_in": "r²SCAN", "starting_structure": "a calculated one from the Alexandria database"}, "values": {"mean_charges_e": {"Mg": 1.52, "Rh": -2.53}, "charges_of_unlike_sites_e": {"Mg1": 1.42, "Mg2": 1.54, "Rh1": -2.98, "Rh2": -2.31}, "mean_basin_volumes_Å3": {"Mg": 5.9, "Rh": 32.5}}, "ground_state": {"method": "r²SCAN", "program": "our DFT code", "energy_above_hull_meV_per_atom": 23, "magnetic_order": "none"}, "run_times": {"this_property": ["Our DFT code, r²SCAN single point with Bader charges (8 atoms, 800 k-points): 15 s on 4 vCPUs (AMD EPYC)."]}}